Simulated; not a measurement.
{"formula": "La3SbI3", "space_group": "I4_132", "property": "electric field gradients and quadrupole couplings", "method": {"name": "r²SCAN+rVV10", "program": "dft", "known_error": "In our tests on 74 crystals, 83 quadrupole couplings of various elements lay typically 10% from the measured ones, and within 25% four times in five, though small ones can be far off."}, "notes": ["The gradients are for atoms at rest. Vzz is the tensor's principal value of largest size. A coupling is the size of eQVzz/h, for the isotope's tabulated quadrupole moment Q (Stone, IAEA, INDC(NDS)-0833, 2021).", "Spin–orbit coupling is left out, which can move the gradients at and beside Sb and I. In our tests it moved some heavy elements' by next to nothing, and Bi's in Bi₂Se₃ by over half."], "caution": "Some of these results are doubtful; see the notes after them.", "structure": {"cell": {"a": 12.843}, "sites": [["La", "24g", 0.125, 0.1164, 0.3664], ["Sb", "8a", 0.125, 0.125, 0.125], ["I", "24h", 0.125, 0.3843, 0.8657]], "relaxed_in": "r²SCAN+rVV10", "starting_structure": "a measured one from the Crystallography Open Database"}, "values": {"sites": {"La": {"Vzz_1e21_V_per_m2": 6.51, "asymmetry": 0.26, "isotope": "139La", "quadrupole_coupling_size_MHz": 32.4, "highest_NQR_line_MHz": 6.9}, "Sb": {"Vzz_1e21_V_per_m2": 1.15, "asymmetry": 0.0, "isotope": "121Sb", "quadrupole_coupling_size_MHz": 15.0, "highest_NQR_line_MHz": 4.51}, "I": {"Vzz_1e21_V_per_m2": 6.68, "asymmetry": 0.07, "Vzz_axis": "towards a neighbouring La", "isotope": "127I", "quadrupole_coupling_size_MHz": 111, "highest_NQR_line_MHz": 33.3}}}, "ground_state": {"method": "r²SCAN+rVV10", "program": "dft", "energy_above_hull_meV_per_atom": 2, "magnetic_order": "none"}, "notes_on_the_results": {"notes": ["Among the atoms of I, Vzz lies along 12 different directions.", "By Löwdin's projections, I's p orbital along the axis of Vzz holds 1.71 electrons, and the two across it 1.77 each on average. These counts move charge from anions to cations, so they compare only between sites with like neighbours, and to about 0.03 electron. In our tests an imbalance of under 0.2 electron followed the gradient poorly.", "At La and Sb, a coarser mesh of k-points may change the gradient by up to a quarter, or by 0.04 × 10²¹ V/m² where it is small."]}, "run_times": {"this_property": ["r²SCAN+rVV10 single point with electric field gradients, 2 runs (28 atoms): 25 s (5×5×5 k-mesh) and 43 s (4×4×4 k-mesh) on 16 vCPUs.", "r²SCAN+rVV10 single point (28 atoms, 5×5×5 k-mesh): 53 s on 16 vCPUs (AMD EPYC).", "Together these used 32 vCPU-minutes."]}}